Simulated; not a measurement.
{"formula": "Li2SmSbS4", "space_group": "P2/m", "property": "band gap", "method": {"name": "HSE06, without phonons or spin–orbit coupling, but for the values that name the coupling", "program": "our DFT code", "known_error": "In our tests on six semiconductors with 4f electrons in the core, HSE06's gap was narrower than the measured one, mostly an edge of absorption, by 0.35 eV on average and by up to 0.6."}, "notes": ["Real 4f levels can lie within the gap, and absorb light below it.", "Coordinates of k are in the reciprocal axes of the conventional cell.", "The remaining notes are on the crystal's structure and ground state.", "Sm is calculated as trivalent, with its 4f electrons held in the core, so their moment and levels are left out. Its PAW file is pslibrary's, regenerated with an added f projector that was set by agreement with VASP.", "Sm's empty 4f level may really lie below the conduction band, and narrow the gap.", "The ground state's values with spin–orbit coupling are our DFT code's without it, plus the changes that VASP finds in r²SCAN, since our DFT code can't add it with our PAW files that hold 4f electrons in the core."], "values": {"band_gap_eV": 1.91, "gap_type": "indirect", "valence_top_at": "zone-boundary point k = (0, 0.5, 0)", "conduction_bottom_at": "zone-boundary point k = (0.5, 0, 0)", "least_direct_gap_eV": 2.44, "least_direct_gap_at": "zone-boundary point k = (0, 0, 0.5)", "band_gap_with_spin_orbit_eV": 1.86, "least_direct_gap_with_spin_orbit_eV": 2.39}, "structure": {"cell": {"a": 6.612, "b": 3.941, "c": 6.862, "beta": 110.22}, "sites": [["Li", "1a", 0, 0, 0], ["Li", "1f", 0, 0.5, 0.5], ["Sm", "1e", 0.5, 0.5, 0], ["Sb", "1g", 0.5, 0, 0.5], ["S", "2m", 0.2466, 0, 0.7435], ["S", "2n", 0.2454, 0.5, 0.2514]], "relaxed_in": "r²SCAN", "starting_structure": "a calculated one from the Alexandria database"}, "ground_state": {"method": "r²SCAN", "program": "our DFT code", "energy_above_hull_meV_per_atom": 30, "band_gap_eV": 1.62, "band_gap_with_spin_orbit_eV": 1.58, "magnetic_order_without_4f_moments": "none"}, "notes_on_the_results": {"notes": ["The gap with spin–orbit coupling is HSE06's, less the 0.05 eV that the coupling takes from the gap in VASP's r²SCAN on this structure. That is only an estimate. The least direct gap with it is estimated in the same way. The coupling can't be added in our DFT code, since our PAW files with 4f electrons in the core are only scalar-relativistic."]}, "run_times": {"this_property": ["Our DFT code, HSE06 single point with band energies (8 atoms, 54 k-points, bands at 6 k-points): 73 s on 16 vCPUs (Intel Xeon)."]}}